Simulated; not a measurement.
{"formula": "Pr(HCO2)3", "space_group": "R3m", "property": "lattice thermal conductivity", "of": {"temperature_K": 600}, "method": {"name": "the phonons' Boltzmann equation with three-phonon, four-phonon and isotope scattering, and wave-like tunnelling between branches, on forces from r²SCAN", "program": "Our DFT code, phono3py 4.13 and FourPhonon 1.3, with our own scripts for the force constants", "known_error": "In our tests near 300 K, some in PBEsol, crystals that were too anharmonic for this method or had imaginary modes came out at 0.3 to 4 times the measured value."}, "notes": ["An element's sites are numbered in the order in which the structure lists them.", "Wavevectors q are in the reciprocal axes of the conventional cell. After ≡ comes the shortest equivalent one.", "Our tests of these vibrations against measurement had no crystal with a partly filled 4f shell in the core.", "The remaining notes are on the crystal's structure and ground state.", "Pr is calculated as trivalent, with its 4f electrons held in the core, so their moment and levels are left out. Its PAW file is pslibrary's, regenerated with an added f projector that was set by agreement with VASP.", "Pr's filled 4f level can really lie above the anions' bands, and narrow the gap greatly.", "The gap in r²SCAN is usually too narrow, unless a real 4f level lies inside it."], "caution": "Some of these results are doubtful; see the notes after them.", "structure": {"cell": {"a": 10.645, "c": 4.115}, "sites": [["Pr", "3a", 0, 0, 0], ["H", "9b", 0.1613, 0.8387, 0.4599], ["C", "9b", 0.1803, 0.8197, 0.207], ["O", "9b", 0.1345, 0.8655, 0.9827], ["O", "9b", 0.2483, 0.7517, 0.1633]], "relaxed_in": "r²SCAN", "starting_structure": "a measured one from the Crystallography Open Database"}, "values": {"conductivity_W_per_m_K": null}, "ground_state": {"method": "r²SCAN", "program": "our DFT code", "energy_above_hull_meV_per_atom": 120, "magnetic_order_without_4f_moments": "none"}, "notes_on_the_results": {"notes": ["The conductivity isn't settled, since the calculation gives its phonons a mean width of 68.5% of their frequencies, counting none as over 100%, which is too wide for the method, whose limit is 8%. That width may be the method's error, since the crystal has stiff bonds, with phonons up to 3033 cm⁻¹, and where such bonds swing, as in a molecular ion, this method can overstate four-phonon scattering. Without four-phonon scattering, whose calculated rates are unsure once they are so high, the mean width would be 3.3%. The fitted force constants give no imaginary phonon.", "The solution itself came to 1.45 W/(m K), as a mean over directions. That and the figures below may be far off, and count as no values. In our tests, crystals that were too anharmonic mostly came out at 0.4 to 0.9 times their measured conductivities, but CuI at 4 times. The force constants were fitted to the forces in 108 randomly displaced supercells, with Born charges found by perturbation theory in our DFT code with r²SCAN.", "By direction, the solution came to 1.05 W/(m K) in the plane of a and b, and 2.26 along c.", "The heat capacity is 2.89 MJ/(m³ K). In displacements as large as classical thermal motion's, the cubic forces are 20% of the harmonic ones. The strongest bonds set that figure, which says little of a loosely held atom. Over all the modes, most of which carry little heat, the phonons' widths are on average 68.5% of their frequencies, and would be 3.3% without four-phonon scattering. Four-phonon collisions make 65% of the scattering of those that carry the heat.", "Half of the heat is carried by phonons below 44 cm⁻¹, and nine tenths below 107, in a spectrum that reaches 3033 and whose widest gap runs from 1691 to 3031. Half is carried by free paths of over 4.8 nm, in modes that hold 0.26% of the heat capacity. Half is carried by phonons that are faster than 3.1 km/s, and half by those that live longer than 1.1 ps. These medians follow whichever modes still carry the heat, so more scattering can raise them. Those figures are of the mean over directions. In the worst one, half of the heat is carried by modes that hold 0.14% of the heat capacity, and the carriers' velocities have a median component that way of 2.4 km/s, and their lifetimes a median of 1.1 ps. In the best, those are 0.15%, 2.8 km/s and 1.3 ps.", "By frequency, in steps of 25 cm⁻¹ from zero, the shares of the heat are 23, 37, 21, 8, 3, 1, 1, 1 and 0%, with 5% above 225. By branch, counted from the lowest at each wavevector, the first 6 carry 23, 43, 23, 3, 0 and 0%, and the other 33 together 6%.", "These are the 8 modes with the largest shares of the heat on this mesh of 825 wavevectors, each with its number of equivalent wavevectors, its frequency, speed and lifetime, and their joint share: branch 2 at q = (1/5, 0, 0), ×6, 22 cm⁻¹, 3.1 km/s, 7.8 ps, 12.0%; branch 3 at q = (0, 0, 1/11), ×2, 44 cm⁻¹, 5.9 km/s, 3.2 ps, 6.7%; branch 3 at q = (1/5, 0, 0), ×6, 44 cm⁻¹, 5.7 km/s, 0.96 ps, 5.0%; branch 3 at q = (0, 1/5, 1/11), ×6, 62 cm⁻¹, 5.5 km/s, 1.1 ps, 4.6%; branch 2 at q = (0, 1/5, 1/11), ×6, 34 cm⁻¹, 3.3 km/s, 2.5 ps, 3.9%; branch 2 at q = (1/5, 0, 1/11), ×6, 36 cm⁻¹, 3.4 km/s, 2.1 ps, 3.4%; branch 1 at q = (1/5, 0, 0), ×6, 21 cm⁻¹, 3.2 km/s, 1.9 ps, 3.1%; branch 2 at q = (0, 0, 1/11), ×2, 22 cm⁻¹, 3.0 km/s, 5.3 ps, 3.0%. The modes nearest Γ also stand for the longer waves that the mesh misses, so their shares, and those of the lowest frequencies, depend on the mesh. The four-phonon rates are sampled at random, so the lifetime and share of a mode that is scattered mostly that way can be far off.", "It would be 74% higher without four-phonon scattering, the same with one isotope of each element, and the same by relaxation times. Tunnelling between modes gives 83% of it, or 1.2 W/(m K), which is left out of the shares of the heat above. Our own correction for the longest sound waves, which phono3py's mesh samples poorly, gives 3% of the conductivity. In grains of 100 nm, whose walls scatter every phonon, it is 1.43 W/(m K), or 99% as much. That includes 1.2 W/(m K) of tunnelling, which was calculated again with the walls' scattering added to the modes' widths. Of the heat in those grains, tunnelling aside, half is carried below 44 cm⁻¹ and nine tenths below 113, and the lowest three branches carry 89%. With tunnelling, the conductivity within such a grain is 1.03 W/(m K) along a, 1.03 along b and 2.23 along c. Tunnelling isn't calculated again for the mean values without four-phonon scattering and with one isotope of each element, but is held at 1.2 W/(m K).", "By the fitted force constants, the lowest optical mode at Γ is 125 cm⁻¹, moving the atoms mostly perpendicular to c, with 88% of its kinetic energy on O (73% on O1 and 15% on O2); and the lowest mode of the waves that double the cell, at q = (0, 1/2, 1) ≡ (1/2, 1/2, 0), is 61 cm⁻¹, with 68% of its kinetic energy on Pr and 25% on O (14% on O2 and 11% on O1). A mode can be low because its atoms are heavy, so these shares needn't show which atom is held most loosely.", "At 600 K its phonons are strongly damped. Heat then also shifts their frequencies, which is left out, and can change the value by a third or more. The widths and the four-phonon share may be too high, and the conductivity too low, since the crystal has stiff bonds, with phonons up to 3033 cm⁻¹, and where such bonds swing, as in a molecular ion, this method can overstate four-phonon scattering. The 4f levels of Pr, which scatter phonons and hold heat in a real crystal, are left out. Hydrogen's zero-point motion is large, and its effect on the force constants is left out. In our test, r²SCAN gave LiH 1.5 times its measured conductivity, and NaH 3 times a pressed pellet's.", "A separate calculation of its harmonic spectrum, by frozen waves, found no imaginary mode at its own wavevectors."]}, "run_times": {"this_property": ["Drawing of randomly displaced supercells: 2 s on 4 vCPUs (AMD EPYC).", "Our DFT code, r²SCAN single point, 78 runs: from 9 s (39 atoms, 2×2×2 k-mesh) to 23 s (65 atoms, 6 k-points) on 4 vCPUs (AMD EPYC), summing to 19 min.", "Our DFT code, r²SCAN single point, 34 runs (65 atoms): from 7 s to 11 s (both of those: 2×2×2 k-mesh) on 16 vCPUs (AMD EPYC), summing to 5.0 min.", "Our DFT code, r²SCAN DFPT permittivity and Born charges with their ground state (13 atoms, 112 k-points): 27 s on 16 vCPUs (AMD EPYC).", "phono3py and FourPhonon, phonon Boltzmann transport with three-phonon scattering and randomly sampled four-phonon processes, after a fit of force constants to given forces (13 atoms, 825 three-phonon q-points): 3.4 min on 16 vCPUs (Intel Xeon).", "Together these used 3.6 vCPU-hours."]}}